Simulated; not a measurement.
{"formula": "Cs2YbCl4", "space_group": "I4/mmm", "property": "spin–orbit splittings at the band edges", "method": {"name": "r²SCAN with spin–orbit coupling", "program": "dft", "known_error": "In our tests on 11 semiconductors with no atom heavier than tellurium, r²SCAN's split-off energies were typically 5% under the measured ones (in Carrier and Wei, arXiv:cond-mat/0403409), while its gaps are usually too narrow, and its spin splittings have had only one test against measurement (Sakano et al., arXiv:1205.3005)."}, "notes": ["The bands, and so the gap, were made self-consistent with spin–orbit coupling, with no atom moved.", "The crystal has an inversion, which with time reversal keeps every level twofold, so no band's spins are split.", "The remaining notes are on the crystal's structure and ground state.", "r²SCAN binds trivalent Yb too weakly, by about 0.6 eV for each Yb atom beyond its usual error, and divalent YbCl₂ by 0.4, in our tests against measurement.", "r²SCAN puts ytterbium's filled 4f states too high, so the real gap may be much wider than r²SCAN's.", "The ground state's two gaps alone don't show whether spin–orbit coupling has inverted the bands.", "With spin–orbit coupling a gap in r²SCAN+rVV10 is usually too narrow, unless the bands are inverted, so it needn't be nearer the real one than the gap without."], "values": {"r²SCAN_gap_without_the_coupling_eV": 0.83, "r²SCAN_gap_with_the_coupling_eV": 0.32, "valence_top_at": "Γ", "conduction_bottom_at": "Γ", "valence_spin_splitting_meV": 0, "valence_spin_splitting_coefficient_α_eV_Å": 0, "conduction_spin_splitting_meV": 0, "conduction_spin_splitting_coefficient_α_eV_Å": 0}, "structure": {"cell": {"a": 5.325, "c": 17.134}, "sites": [["Cs", "4e", 0, 0, 0.3571], ["Yb", "2a", 0, 0, 0], ["Cl", "4c", 0, 0.5, 0], ["Cl", "4e", 0, 0, 0.1585]], "relaxed_in": "r²SCAN+rVV10", "starting_structure": "a calculated one from the Materials Project"}, "ground_state": {"method": "r²SCAN+rVV10", "program": "dft", "energy_above_hull_meV_per_atom": 6, "magnetic_order": "none"}, "notes_on_the_results": {"notes": ["Without the coupling, neither edge is a threefold level that lies clear of the other bands, so no split-off energy is given."]}, "run_times": {"this_property": ["r²SCAN single point, 2 runs (7 atoms): 5 s (36 k-points) and 7 s (147 k-points) on 4 vCPUs (AMD EPYC).", "r²SCAN single point with band energies, 2 runs (7 atoms, 100 k-points): 7 s (bands at 3 k-points) and 13 s (bands at 60 k-points) on 4 vCPUs (AMD EPYC).", "r²SCAN+SOC single point with band energies (7 atoms, 75 k-points, with a search for the band edges over many further k-points): 43 s on 16 vCPUs (AMD EPYC).", "Together these used 14 vCPU-minutes."]}}